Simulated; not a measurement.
{"material": "amorphous Al₂Zn₂O₅ on monolayer MoS₂", "family": "amorphous insulators on monolayer channels", "design": {"channel": "MoS2", "host": "Zn", "guest": "Al", "share": 0.5, "nitrogen": 0}, "what": "one periodic stack of amorphous Al₂Zn₂O₅ and monolayer MoS₂, with two interfaces", "formula": "Al32Mo12Zn32H8O84S24", "method": "A stack is periodic, with one perfect trigonal prismatic sheet of 12 formula units between the two faces of a film of the insulator. The film was melted and quenched alone by the learned potential PET-MAD, with every mass set to 25 u, and four hydrogens on each face, which extra anions balance (two H₂O in an oxide). Restraints kept it within 21 Å, the anions apart, and each hydrogen on an anion near its face. That potential, with D3's dispersion, laid the sheet on the film and set the stack's height. Then r²SCAN+rVV10 relaxed its atoms for up to about eight steps at Γ, and r²SCAN at one other k-point lined up the sheet and the film's middle by the potentials at their atoms. The insulator's edges are medians over 6 cells of the glass alone, which PET-MAD quenched and r²SCAN relaxed. They are from PBE0 with 1/ε∞ of exact exchange, in one snapshot of PET-MAD's zero-point and 300 K vibrations. The sheet is cut from the 2H crystal, as r²SCAN+rVV10 relaxes that. Its edges are the free sheet's in HSE06, each moved as spin–orbit coupling moves r²SCAN's. The code is our DFT code, but for the crystal, the spin–orbit shifts and the glass's ε∞, which are VASP's.", "check_against_measurements": {"summary": "This method failed its check, against 20 barriers for holes by photoemission on MoS₂ and WS₂ of one or more layers. A change of insulator was 1.31 eV off (root mean square), where 0.5 was allowed and predicting no change gives 1.28. The values were 1.0 eV off, and the worst, one each of TiO₂ and ZnO, 2.5 eV. Three changes of channel on silica were 0.95 eV off, against 0.57. Six conduction edges by internal photoemission were from 0.4 eV too low to 1.4 eV too high. These figures are from before hydrogen was tethered to the anions in the melt. The channel's gap, which the barrier for electrons subtracts, is unchecked, as are the density, the permittivity and the bonds.", "properties": {}}, "caveats": ["The barriers rest on the dipoles of the film's faces, which the potential and the assumed amount of hydrogen set, and the standard errors leave that out. The potential feels no long-range field, and nothing keeps a film unpolarised. So a stack's barriers are for the film's middle, between faces whose own can differ by 2 eV. An insulator that is grown on a sheet may meet it quite differently, and its screening of the sheet's gap isn't included.", "A stack has a gap if r²SCAN gives it over 0.3 eV at its one k-point. The others are averaged in, and the mean is unsound if they are the majority.", "By our own rule, a cell is partly crystallised if its cations' strongest Bragg peak is over half a perfect crystal's. Glassy ones have 0.15 to 0.4 of it, and some lie between.", "The hybrid's gaps of these glasses can miss those of real films by about 2 eV either way. Silica's is 9.9 eV against a measured 8.9 (Afanas'ev and Stesmans, 2000).", "The quick quench leaves defects in some films, such as molecules of water, or silicon with under four anions."], "against_photoemission": "This very pair wasn't compared. In the check's Al₂O₃ on monolayer MoS₂, the insulator's conduction edge over the channel's valence edge is 0.31 eV above one group's measured value, and the barrier for holes is 0.61 eV below one group's measured value. In the check's Al₂O₃ on multilayer MoS₂, the barrier for holes is within 0.1 eV of the median of 2 series of measurements (whose values span 0.0 eV). In the check's Al₀.₅₇Hf₀.₄₃O₁.₇₂ on multilayer MoS₂, the barrier for holes is 0.18 eV below one group's measured value. In the check's Al₀.₇₁Hf₀.₂₉O₁.₆₅ on multilayer MoS₂, the barrier for holes is 0.25 eV below one group's measured value. In the check's ZnO on multilayer MoS₂, the barrier for holes is 2.50 eV below one group's measured value. This design may miss by another amount.", "this_stack": {"electron_barrier_ev": 1.204, "hole_barrier_ev": 2.006, "r2scan_gap_at_one_k_point_ev": 1.958}, "mean_of_all_stacks": {"electron_barrier_ev": 1.487, "hole_barrier_ev": 1.724, "percent_with_a_gap": 100.0}, "partly_crystallised": false, "strongest_bragg_peak_of_the_cations": 0.189, "closest_pair_across_without_hydrogen": {"atoms": "S–O", "angstrom": 2.66}, "hydrogens_on_no_anion": 0, "oxygens_with_two_or_more_hydrogens": 0, "quench_ps": 15.0, "structure_from_learned_potential": {"lattice_angstrom": [[11.0, 0.0, 0.0], [-5.5, 9.526, 0.0], [0.0, 0.0, 26.499]], "sites_fractional": [["Mo", 0.1844, 0.6842, 0.0534], ["S", 0.8487, 0.3478, 0.995], ["S", 0.8506, 0.3488, 0.1126], ["Mo", 0.351, 0.0164, 0.0532], ["S", 0.0172, 0.6834, 0.9954], ["S", 0.0181, 0.682, 0.1129], ["Mo", 0.1821, 0.1815, 0.0543], ["S", 0.8493, 0.8468, 0.9966], ["S", 0.8509, 0.8495, 0.1137], ["Mo", 0.3496, 0.5137, 0.0547], ["S", 0.0157, 0.1801, 0.9953], ["S", 0.0162, 0.1828, 0.1128], ["Mo", 0.5183, 0.8502, 0.054], ["S", 0.1848, 0.5152, 0.9957], ["S", 0.1803, 0.5159, 0.1113], ["Mo", 0.5156, 0.3477, 0.0544], ["S", 0.1817, 0.0151, 0.9955], ["S", 0.1835, 0.0154, 0.1129], ["Mo", 0.6839, 0.6817, 0.0554], ["S", 0.3495, 0.3479, 0.9958], ["S", 0.3477, 0.3468, 0.1132], ["Mo", 0.8496, 0.0151, 0.0544], ["S", 0.518, 0.681, 0.9965], ["S", 0.515, 0.6799, 0.1146], ["Mo", 0.6839, 0.182, 0.054], ["S", 0.3523, 0.8499, 0.9944], ["S", 0.3524, 0.8516, 0.1107], ["Mo", 0.8512, 0.5151, 0.0539], ["S", 0.5179, 0.1832, 0.995], ["S", 0.5179, 0.1818, 0.1125], ["Mo", 0.0164, 0.8481, 0.0546], ["S", 0.6818, 0.5149, 0.9965], ["S", 0.6857, 0.5146, 0.1125], ["Mo", 0.0148, 0.3469, 0.0535], ["S", 0.6839, 0.0161, 0.9954], ["S", 0.6834, 0.0166, 0.1131], ["O", 0.301, 0.4718, 0.4888], ["Zn", 0.1267, 0.966, 0.7014], ["O", 0.4391, 0.126, 0.8155], ["O", 0.6772, 0.5096, 0.776], ["Zn", 0.885, 0.3811, 0.2621], ["O", 0.8799, 0.3213, 0.5592], ["O", 0.2613, 0.7755, 0.1964], ["O", 0.8311, 0.6186, 0.9023], ["O", 0.5458, 0.5462, 0.4075], ["Al", 0.1886, 0.6242, 0.231], ["Al", 0.6984, 0.9482, 0.8421], ["O", 0.5365, 0.8266, 0.6596], ["Zn", 0.3746, 0.3487, 0.4718], ["O", 0.876, 0.0228, 0.3003], ["Al", 0.8973, 0.3381, 0.4939], ["Al", 0.0822, 0.2046, 0.4354], ["Al", 0.4232, 0.6838, 0.3049], ["O", 0.3128, 0.2795, 0.7533], ["Zn", 0.2827, 0.8545, 0.4447], ["Zn", 0.509, 0.3068, 0.2599], ["O", 0.387, 0.2291, 0.6053], ["O", 0.8468, 0.034, 0.5173], ["Zn", 0.1676, 0.0741, 0.2401], ["Al", 0.6632, 0.4946, 0.4316], ["O", 0.7396, 0.9025, 0.8994], ["O", 0.157, 0.9162, 0.2735], ["Zn", 0.7101, 0.6809, 0.8028], ["O", 0.3394, 0.5066, 0.3233], ["O", 0.9531, 0.9832, 0.7187], ["O", 0.1044, 0.0782, 0.6451], ["O", 0.9975, 0.6783, 0.3524], ["O", 0.1894, 0.3015, 0.3843], ["O", 0.3748, 0.1347, 0.222], ["Zn", 0.4543, 0.6901, 0.6076], ["Zn", 0.1834, 0.6974, 0.3517], ["Al", 0.9701, 0.6682, 0.4934], ["Zn", 0.6987, 0.5325, 0.7017], ["O", 0.5167, 0.4557, 0.6759], ["O", 0.3927, 0.8151, 0.7619], ["Al", 0.9655, 0.1803, 0.2647], ["O", 0.0932, 0.5775, 0.6706], ["O", 0.6192, 0.8873, 0.4475], ["O", 0.5692, 0.8122, 0.5523], ["O", 0.549, 0.4674, 0.2187], ["Al", 0.3777, 0.4294, 0.7173], ["O", 0.1254, 0.5149, 0.3881], ["O", 0.1974, 0.1631, 0.4662], ["O", 0.0185, 0.3316, 0.304], ["Al", 0.6122, 0.1829, 0.8369], ["O", 0.9041, 0.0864, 0.4144], ["O", 0.9658, 0.2795, 0.7219], ["O", 0.1597, 0.0097, 0.5522], ["Al", 0.173, 0.5113, 0.456], ["O", 0.8009, 0.0262, 0.6153], ["O", 0.5025, 0.807, 0.3537], ["O", 0.2606, 0.5991, 0.5758], ["Al", 0.4825, 0.9566, 0.3496], ["Zn", 0.4668, 0.5876, 0.2075], ["Zn", 0.7227, 0.3034, 0.5968], ["Zn", 0.5773, 0.829, 0.7331], ["Al", 0.9062, 0.988, 0.3619], ["Al", 0.6544, 0.011, 0.6518], ["O", 0.4401, 0.5037, 0.5817], ["O", 0.0928, 0.8326, 0.4653], ["O", 0.1778, 0.7795, 0.8334], ["Al", 0.8143, 0.1664, 0.7561], ["O", 0.6003, 0.1267, 0.6274], ["O", 0.49, 0.9919, 0.2842], ["Zn", 0.74, 0.8106, 0.2874], ["O", 0.2976, 0.6196, 0.8475], ["Zn", 0.5535, 0.171, 0.4535], ["O", 0.7035, 0.3214, 0.8777], ["O", 0.8418, 0.4717, 0.7141], ["O", 0.1142, 0.2029, 0.2344], ["Zn", 0.1714, 0.6899, 0.6055], ["Al", 0.1622, 0.4121, 0.344], ["O", 0.687, 0.3007, 0.2845], ["Al", 0.3451, 0.6422, 0.7819], ["Al", 0.8309, 0.6474, 0.5961], ["O", 0.5778, 0.122, 0.3787], ["Zn", 0.6027, 0.7447, 0.4006], ["O", 0.1526, 0.2762, 0.5719], ["O", 0.154, 0.0126, 0.7925], ["O", 0.6318, 0.8006, 0.8011], ["O", 0.8766, 0.6847, 0.6607], ["Zn", 0.4045, 0.4018, 0.3626], ["Al", 0.2737, 0.4543, 0.5564], ["O", 0.9863, 0.519, 0.4704], ["O", 0.2211, 0.4008, 0.6867], ["Al", 0.2017, 0.0143, 0.4908], ["Al", 0.3259, 0.1367, 0.7712], ["Al", 0.1125, 0.5932, 0.8313], ["Al", 0.5067, 0.4096, 0.6119], ["Al", 0.6177, 0.2779, 0.3469], ["Zn", 0.9924, 0.7147, 0.2761], ["O", 0.0786, 0.777, 0.7354], ["O", 0.8317, 0.7234, 0.2535], ["O", 0.3329, 0.0518, 0.7136], ["O", 0.5784, 0.0094, 0.8493], ["Al", 0.9818, 0.6335, 0.6951], ["Al", 0.8524, 0.4819, 0.8806], ["Al", 0.7681, 0.0467, 0.4609], ["O", 0.7301, 0.4179, 0.3869], ["O", 0.6952, 0.0366, 0.7161], ["O", 0.269, 0.6879, 0.2908], ["Zn", 0.6595, 0.1077, 0.2553], ["O", 0.441, 0.5907, 0.7471], ["O", 0.8047, 0.7923, 0.5879], ["O", 0.7286, 0.2539, 0.7832], ["Zn", 0.1983, 0.9732, 0.3434], ["O", 0.5457, 0.3459, 0.4671], ["Al", 0.7874, 0.4351, 0.7765], ["Zn", 0.9479, 0.1885, 0.5711], ["O", 0.3064, 0.8949, 0.3707], ["Zn", 0.4, 0.0718, 0.6383], ["O", 0.8463, 0.0815, 0.8077], ["O", 0.6871, 0.4641, 0.5965], ["Zn", 0.9555, 0.992, 0.7921], ["O", 0.4614, 0.2815, 0.3317], ["O", 0.2615, 0.5115, 0.2159], ["O", 0.9071, 0.804, 0.8189], ["O", 0.3683, 0.0344, 0.4747], ["Zn", 0.0846, 0.1939, 0.6996], ["Al", 0.748, 0.9022, 0.5621], ["O", 0.5532, 0.726, 0.2595], ["O", 0.9664, 0.6573, 0.5587], ["O", 0.0103, 0.5651, 0.2431], ["O", 0.7806, 0.8069, 0.3643], ["O", 0.0289, 0.5032, 0.8911], ["O", 0.1587, 0.5414, 0.771], ["Zn", 0.3024, 0.8507, 0.7073], ["Al", 0.1038, 0.4527, 0.7105], ["O", 0.0571, 0.9814, 0.3775], ["Zn", 0.3811, 0.9214, 0.8217], ["O", 0.7437, 0.1963, 0.4678], ["O", 0.9283, 0.5341, 0.8173], ["Zn", 0.3293, 0.9261, 0.2399], ["O", 0.8215, 0.6364, 0.4553], ["O", 0.2903, 0.6944, 0.4623], ["Zn", 0.4655, 0.7665, 0.4939], ["Zn", 0.9355, 0.778, 0.3996], ["O", 0.0401, 0.3235, 0.4685], ["Zn", 0.9304, 0.5048, 0.3932], ["Al", 0.204, 0.1496, 0.5906], ["O", 0.8367, 0.1966, 0.2299], ["Al", 0.0703, 0.8281, 0.7995], ["Zn", 0.8983, 0.9198, 0.6491], ["O", 0.2619, 0.8675, 0.6387], ["H", 0.5871, 0.4582, 0.1868], ["H", 0.2132, 0.4098, 0.2215], ["H", 0.7597, 0.637, 0.2386], ["H", 0.3917, 0.153, 0.1861], ["H", 0.3552, 0.6663, 0.8763], ["H", 0.8829, 0.7032, 0.8822], ["H", 0.0759, 0.4989, 0.9211], ["H", 0.7853, 0.8475, 0.8994]]}, "structure_after_r2scan": {"lattice_angstrom": [[11.0, 0.0, 0.0], [-5.5, 9.526, 0.0], [0.0, 0.0, 26.499]], "sites_fractional": [["Mo", 0.1907, 0.7538, 0.0545], ["S", 0.8563, 0.419, 0.996], ["S", 0.857, 0.4178, 0.1135], ["Mo", 0.3578, 0.0864, 0.0539], ["S", 0.0232, 0.7535, 0.9962], ["S", 0.0252, 0.7513, 0.1147], ["Mo", 0.1899, 0.2523, 0.0557], ["S", 0.8582, 0.9184, 0.9976], ["S", 0.8569, 0.9192, 0.1153], ["Mo", 0.3571, 0.5856, 0.0553], ["S", 0.0234, 0.2504, 0.996], ["S", 0.0237, 0.2534, 0.1144], ["Mo", 0.5234, 0.9188, 0.0549], ["S", 0.1921, 0.5864, 0.9959], ["S", 0.1882, 0.5861, 0.1124], ["Mo", 0.5246, 0.4198, 0.0549], ["S", 0.1882, 0.0848, 0.9965], ["S", 0.1915, 0.0856, 0.1142], ["Mo", 0.6902, 0.7525, 0.056], ["S", 0.3568, 0.4187, 0.9963], ["S", 0.3586, 0.4199, 0.1141], ["Mo", 0.8571, 0.0854, 0.0558], ["S", 0.5243, 0.7516, 0.9964], ["S", 0.522, 0.7515, 0.1149], ["Mo", 0.6904, 0.2511, 0.0544], ["S", 0.358, 0.9197, 0.995], ["S", 0.3571, 0.9211, 0.1127], ["Mo", 0.858, 0.5863, 0.055], ["S", 0.5248, 0.2537, 0.9952], ["S", 0.5249, 0.2522, 0.113], ["Mo", 0.0236, 0.918, 0.0563], ["S", 0.6909, 0.5875, 0.9965], ["S", 0.692, 0.586, 0.114], ["Mo", 0.0234, 0.4179, 0.0544], ["S", 0.6911, 0.0842, 0.9958], ["S", 0.689, 0.085, 0.114], ["O", 0.3, 0.4609, 0.4892], ["Zn", 0.1229, 0.9288, 0.6918], ["O", 0.4378, 0.1067, 0.8119], ["O", 0.6746, 0.484, 0.7752], ["Zn", 0.8885, 0.3735, 0.2623], ["O", 0.8774, 0.3095, 0.5602], ["O", 0.2808, 0.7658, 0.1959], ["O", 0.8462, 0.5927, 0.9058], ["O", 0.5445, 0.5353, 0.4088], ["Al", 0.1909, 0.6148, 0.2303], ["Al", 0.6966, 0.9275, 0.84], ["O", 0.519, 0.8155, 0.6602], ["Zn", 0.3734, 0.3371, 0.4732], ["O", 0.8712, 0.0113, 0.3007], ["Al", 0.8959, 0.3275, 0.4948], ["Al", 0.0806, 0.1938, 0.436], ["Al", 0.4226, 0.6744, 0.3067], ["O", 0.292, 0.2455, 0.7467], ["Zn", 0.2841, 0.8443, 0.4455], ["Zn", 0.5128, 0.2886, 0.2621], ["O", 0.3827, 0.2142, 0.602], ["O", 0.8439, 0.0197, 0.518], ["Zn", 0.1689, 0.0616, 0.2398], ["Al", 0.6621, 0.4847, 0.4334], ["O", 0.731, 0.8784, 0.898], ["O", 0.16, 0.905, 0.2732], ["Zn", 0.7071, 0.6583, 0.7993], ["O", 0.3396, 0.4956, 0.3236], ["O", 0.9563, 0.9531, 0.7184], ["O", 0.1041, 0.0658, 0.6446], ["O", 0.9968, 0.6673, 0.3528], ["O", 0.1882, 0.2916, 0.385], ["O", 0.3769, 0.122, 0.2221], ["Zn", 0.4443, 0.6775, 0.6082], ["Zn", 0.183, 0.6872, 0.3522], ["Al", 0.9696, 0.6581, 0.494], ["Zn", 0.6985, 0.5095, 0.7008], ["O", 0.5152, 0.4295, 0.6753], ["O", 0.3903, 0.7908, 0.7595], ["Al", 0.9636, 0.1677, 0.2645], ["O", 0.0916, 0.5561, 0.6684], ["O", 0.6159, 0.8747, 0.4489], ["O", 0.5656, 0.7976, 0.5533], ["O", 0.5484, 0.4468, 0.2199], ["Al", 0.3758, 0.4078, 0.7152], ["O", 0.1235, 0.5034, 0.3881], ["O", 0.1971, 0.1524, 0.4658], ["O", 0.0201, 0.3205, 0.3033], ["Al", 0.6094, 0.1597, 0.8346], ["O", 0.9021, 0.0743, 0.4152], ["O", 0.9749, 0.2565, 0.7222], ["O", 0.1497, 0.995, 0.5514], ["Al", 0.1724, 0.4994, 0.4561], ["O", 0.7936, 0.0109, 0.6154], ["O", 0.5027, 0.7978, 0.3547], ["O", 0.2542, 0.5894, 0.5734], ["Al", 0.4826, 0.9474, 0.3511], ["Zn", 0.4484, 0.5486, 0.218], ["Zn", 0.7171, 0.2902, 0.5963], ["Zn", 0.5785, 0.8182, 0.7326], ["Al", 0.9042, 0.9767, 0.3623], ["Al", 0.6472, 0.9977, 0.6514], ["O", 0.434, 0.4921, 0.5832], ["O", 0.0921, 0.8208, 0.4648], ["O", 0.176, 0.755, 0.8323], ["Al", 0.8198, 0.1477, 0.7553], ["O", 0.5933, 0.113, 0.6268], ["O", 0.4921, 0.9833, 0.2856], ["Zn", 0.7382, 0.7975, 0.2882], ["O", 0.2981, 0.5972, 0.8455], ["Zn", 0.5526, 0.1595, 0.4562], ["O", 0.7029, 0.2944, 0.877], ["O", 0.8412, 0.4453, 0.7134], ["O", 0.1107, 0.1869, 0.2333], ["Zn", 0.1524, 0.6712, 0.602], ["Al", 0.1616, 0.4012, 0.3441], ["O", 0.6919, 0.2905, 0.2874], ["Al", 0.3445, 0.6186, 0.7798], ["Al", 0.8287, 0.6341, 0.5967], ["O", 0.579, 0.1113, 0.3806], ["Zn", 0.6026, 0.7343, 0.402], ["O", 0.1476, 0.2634, 0.5707], ["O", 0.151, 0.9883, 0.795], ["O", 0.6344, 0.7826, 0.7981], ["O", 0.8729, 0.658, 0.6609], ["Zn", 0.4033, 0.39, 0.364], ["Al", 0.2684, 0.4426, 0.557], ["O", 0.9839, 0.5082, 0.4712], ["O", 0.2285, 0.3911, 0.6825], ["Al", 0.1988, 0.0027, 0.4907], ["Al", 0.3161, 0.109, 0.7689], ["Al", 0.1125, 0.5687, 0.8293], ["Al", 0.5023, 0.3948, 0.6104], ["Al", 0.6195, 0.2679, 0.3495], ["Zn", 0.9926, 0.7044, 0.2765], ["O", 0.0767, 0.7522, 0.735], ["O", 0.8349, 0.7176, 0.2528], ["O", 0.3288, 0.0267, 0.712], ["O", 0.5738, 0.9853, 0.8461], ["Al", 0.9799, 0.6086, 0.695], ["Al", 0.8555, 0.4527, 0.8806], ["Al", 0.7654, 0.034, 0.4618], ["O", 0.7307, 0.4087, 0.3892], ["O", 0.6987, 0.0214, 0.7146], ["O", 0.2675, 0.675, 0.2912], ["Zn", 0.6632, 0.0988, 0.2581], ["O", 0.443, 0.5628, 0.749], ["O", 0.8034, 0.78, 0.5897], ["O", 0.7301, 0.2312, 0.7821], ["Zn", 0.1973, 0.9614, 0.3436], ["O", 0.545, 0.3355, 0.4688], ["Al", 0.787, 0.4121, 0.7758], ["Zn", 0.9433, 0.1749, 0.5721], ["O", 0.3059, 0.8845, 0.3713], ["Zn", 0.3925, 0.0568, 0.6379], ["O", 0.8474, 0.0593, 0.8067], ["O", 0.6827, 0.4514, 0.5936], ["Zn", 0.9541, 0.9664, 0.7914], ["O", 0.4629, 0.2704, 0.3335], ["O", 0.2499, 0.4902, 0.215], ["O", 0.9023, 0.7763, 0.819], ["O", 0.3664, 0.0233, 0.476], ["Zn", 0.1016, 0.1741, 0.7051], ["Al", 0.7448, 0.8872, 0.5625], ["O", 0.5498, 0.7066, 0.2612], ["O", 0.9676, 0.6455, 0.5596], ["O", 0.0126, 0.5578, 0.2419], ["O", 0.7795, 0.7951, 0.3647], ["O", 0.0303, 0.4684, 0.888], ["O", 0.1584, 0.5189, 0.7687], ["Zn", 0.3033, 0.8266, 0.7037], ["Al", 0.1053, 0.4313, 0.7077], ["O", 0.0557, 0.9705, 0.377], ["Zn", 0.3763, 0.8993, 0.819], ["O", 0.7427, 0.1845, 0.4691], ["O", 0.927, 0.5094, 0.817], ["Zn", 0.3338, 0.9152, 0.2393], ["O", 0.8199, 0.6278, 0.4571], ["O", 0.2893, 0.6823, 0.4611], ["Zn", 0.4605, 0.7499, 0.4953], ["Zn", 0.9349, 0.7674, 0.4004], ["O", 0.0382, 0.313, 0.4687], ["Zn", 0.9309, 0.4947, 0.3941], ["Al", 0.1985, 0.1368, 0.5894], ["O", 0.8367, 0.1875, 0.2297], ["Al", 0.0667, 0.8033, 0.7988], ["Zn", 0.8953, 0.916, 0.6499], ["O", 0.2394, 0.8491, 0.6384], ["H", 0.5692, 0.4305, 0.186], ["H", 0.1957, 0.3876, 0.2188], ["H", 0.7661, 0.634, 0.2353], ["H", 0.396, 0.1467, 0.1867], ["H", 0.3564, 0.6461, 0.8739], ["H", 0.8785, 0.6715, 0.8827], ["H", 0.0795, 0.464, 0.9172], ["H", 0.7881, 0.835, 0.898]]}, "definitions": "The barrier for holes is the channel's valence edge less the insulator's, and that for electrons is the insulator's conduction edge less the channel's. By our own rule, the glass's valence edge passes over one filled level for every 20 anions, which in oxides usually puts it 0.2 to 0.7 eV under the highest, and with nitrogen can put it further. Its conduction edge passes over up to as many empty levels that are spread over fewer than ten atoms.", "run_times": ["r²SCAN and HSE06 on the channel in our DFT code, 2 runs (3 to 12 atoms): 8 to 30 s each on 16 vCPUs (AMD EPYC, Intel Xeon).", "melt, quench and vibrations of the glass with PET-MAD, 6 runs (135 atoms): 1,698 to 4,208 s each on 4 vCPUs (AMD EPYC, Intel Xeon).", "r²SCAN relaxation of the glass in our DFT code, 6 runs (135 atoms): 118 to 865 s each on 16 vCPUs (AMD EPYC, Intel Xeon).", "levels of the glass in our DFT code, once with HSE06 and twice with dielectric-dependent PBE0, 6 runs (135 atoms): 339 to 530 s each on 16 vCPUs (AMD EPYC).", "melt and quench of the film with PET-MAD, 16 runs (156 atoms): 2,722 to 3,542 s each on 4 vCPUs (AMD EPYC).", "relaxation of the sheet on the film with PET-MAD and D3, 16 runs (192 atoms): 444 to 958 s each on 4 vCPUs (AMD EPYC).", "r²SCAN+rVV10 relaxation of the stack in our DFT code, 16 runs (192 atoms): 67 to 152 s each on 16 vCPUs (AMD EPYC, Intel Xeon)."]}